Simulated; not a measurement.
{"formula": "InAlTe2", "space_group": "I4/mcm", "property": "Seebeck coefficient against doping and temperature", "of": {"carriers": "electrons"}, "method": {"name": "Boltzmann equation at a constant relaxation time, on r²SCAN's bands with spin–orbit coupling and without rVV10", "program": "The DFT code and BoltzTraP2 26.3.1", "known_error": "In our tests on six undoped semimetals at 300 K, it had the wrong sign in four, and missed the measured coefficients by 9 to 177 μV/K. In later tests with the DFT code on ScAs and WSi₂, whose bands overlap by over 1 eV, it had the right signs, and missed their small coefficients by up to 7 μV/K. In our tests on 18 doped crystals with gaps under 1 eV in r²SCAN, it missed 76 measured coefficients by 24 μV/K in the median, and nine in ten by under 100."}, "notes": ["BoltzTraP2 interpolated the bands from 127 k-points that symmetry leaves distinct, and misses further points near the edges by about 1 meV.", "Each mass is that of one parabolic band with as many electrons and the same conductivity or Seebeck coefficient. Those are of the electrons alone, and count the undoped crystal's own among them.", "The values without an axis are for grains of all orientations side by side.", "While one sign of carrier conducts, the coefficient depends on how the relaxation time changes with energy, and not on its length. The second set of values has scattering in proportion to the density of states, which in doped crystals missed measurements by more, nearly always falling short, and sometimes had the wrong sign.", "Doping only moves the Fermi level in the static crystal's bands, which is crude at 10²¹ per cm³. Phonon drag and polarons are left out, and whether the crystal can be so doped or so heated isn't calculated."], "caution": "Some of these results are doubtful; see the notes after them.", "structure": {"cell": {"a": 8.495, "c": 6.717}, "sites": [["In", "4a", 0, 0, 0.25], ["Al", "4b", 0, 0.5, 0.25], ["Te", "8h", 0.1695, 0.6695, 0]], "relaxed_in": "r²SCAN+rVV10", "starting_structure": "a calculated one, made by putting other elements into a structure from the Materials Project or the Crystallography Open Database and relaxing it with the learned potential PET-OMat"}, "values": {"net_doping_per_cm3": [1e+18, 1e+19, 1e+20, 1e+21], "seebeck_coefficient_microvolt_per_K": {"300 K": [31, -150, -71, null], "600 K": [32, -29, -126, null], "900 K": [11, -14, -136, null]}, "seebeck_coefficient_with_scattering_by_density_of_states_microvolt_per_K": {"300 K": [-52, -132, -38, null], "600 K": [-33, -66, -82, null], "900 K": [-36, -50, -99, null]}, "seebeck_coefficient_by_axis_microvolt_per_K": {"a": {"300 K": [84, -127, -63, null], "600 K": [92, 34, -110, null], "900 K": [77, 54, -102, null]}, "c": {"300 K": [-185, -203, -83, null], "600 K": [-182, -202, -147, null], "900 K": [-185, -194, -180, null]}}, "conductivity_over_relaxation_time_1e18_per_ohm_m_s": {"300 K": [0.44, 0.73, 6.4, null], "600 K": [2.1, 2.1, 6.7, null], "900 K": [4.4, 4.4, 7.6, null]}, "conductivity_over_relaxation_time_by_axis_1e18_per_ohm_m_s": {"a": {"300 K": [0.53, 0.76, 5.7, null], "600 K": [2.4, 2.3, 5.8, null], "900 K": [5.0, 4.8, 6.5, null]}, "c": {"300 K": [0.26, 0.67, 7.9, null], "600 K": [1.3, 1.7, 8.5, null], "900 K": [3.3, 3.7, 9.8, null]}}, "undoped_seebeck_coefficient_microvolt_per_K": {"300 K": 70, "600 K": 39, "900 K": 14}, "undoped_seebeck_coefficient_with_scattering_by_density_of_states_microvolt_per_K": {"300 K": -25, "600 K": -29, "900 K": -35}, "undoped_seebeck_coefficient_by_axis_microvolt_per_K": {"a": {"300 K": 120, "600 K": 98, "900 K": 79}, "c": {"300 K": -164, "600 K": -179, "900 K": -184}}, "undoped_conductivity_over_relaxation_time_1e18_per_ohm_m_s": {"300 K": 0.44, "600 K": 2.1, "900 K": 4.4}, "undoped_conductivity_over_relaxation_time_by_axis_1e18_per_ohm_m_s": {"a": {"300 K": 0.55, "600 K": 2.4, "900 K": 5.0}, "c": {"300 K": 0.23, "600 K": 1.3, "900 K": 3.3}}, "undoped_carriers_of_each_sign_per_cm3": {"300 K": 3e+18, "600 K": 1.5e+19, "900 K": 3.3e+19}, "fermi_level_above_the_conduction_band_bottom_eV": {"300 K": [-0.02, 0.02, 0.16, null], "600 K": [-0.01, 0.01, 0.15, null], "900 K": [0.0, 0.01, 0.13, null]}, "conductivity_mass_in_electron_masses": {"300 K": [0.44, 0.44, 0.44, null], "600 K": [0.44, 0.44, 0.43, null], "900 K": [0.43, 0.43, 0.42, null]}, "seebeck_mass_in_electron_masses": {"300 K": [0.46, 0.46, 0.53, null], "600 K": [0.5, 0.5, 0.55, null], "900 K": [0.54, 0.54, 0.56, null]}, "highest_power_factor_over_relaxation_time_1e10_W_per_m_K2_s": {"300 K": 3.7, "600 K": 12, "900 K": 22}, "doping_at_that_power_factor_per_cm3": {"300 K": 2e+20, "600 K": 2e+20, "900 K": 3e+20}, "seebeck_coefficient_at_that_power_factor_microvolt_per_K": {"300 K": -53, "600 K": -94, "900 K": -107}, "with_a_coefficient_of_at_least_100_microvolt_per_K": {"highest_power_factor_over_relaxation_time_1e10_W_per_m_K2_s": {"300 K": 3.0, "600 K": 12}, "doping_at_that_power_factor_per_cm3": {"300 K": 5e+19, "600 K": 2e+20}, "seebeck_coefficient_at_that_power_factor_microvolt_per_K": {"300 K": -101, "600 K": -101}}, "gap_of_these_bands_eV": 0.06}, "ground_state": {"method": "r²SCAN+rVV10", "program": "dft", "energy_above_hull_meV_per_atom": 0, "magnetic_order": "none"}, "notes_on_the_results": {"notes": ["The undoped crystal's own electrons and holes change the coefficient by 10 μV/K or more up to 10¹⁹ per cm³ at 300 K, up to 10¹⁹ at 600 K and up to 10²⁰ at 900 K, and the second set's often at heavier doping and lower temperature too. Those values, of which some even have their sign reversed, hang on the gap, and on giving electrons and holes the same relaxation time. r²SCAN usually makes a gap too narrow. HSE06 gives these bands a gap of 0.18 eV.", "The bands have a gap of 0.06 eV, against a gap of 0.08 eV without spin–orbit coupling. A narrow gap or an overlap can change much with the method, and these results with it.", "Within 0.3 eV of their bottom, the conduction bands have minima at the zone-boundary point k = (1, 0, 0) (one valley). Here k is in the reciprocal axes of the conventional cell. Valleys with a barrier of under 15 meV between them count as one.", "The undoped values hang on the gap, and the coefficient above all on the assumption that electrons and holes have the same relaxation time. At 300, 600 and 900 K the two sets disagree even in its sign, so the bands alone don't settle it.", "A null Seebeck coefficient at one doping is where the Fermi level would lie over 0.5 eV beyond the gap, which wasn't calculated.", "The highest power factor is sought among the dopings of 10¹⁷ to 10²¹ per cm³ that give the coefficient the carriers' own sign, and leave the Fermi level within 0.5 eV of the gap. At 300 and 600 K its coefficient is under 100 μV/K in size, so the carriers' own conduction of heat would leave a poor thermoelectric.", "The remaining notes are on the crystal's structure and ground state.", "In r²SCAN+rVV10, a gap as narrow as this crystal's is often half the real one, or less."]}, "run_times": {"this_property": ["r²SCAN single point, 3 runs (8 atoms): from 8 s (45 k-points) to 13 s (360 k-points) on 4 vCPUs (AMD EPYC), summing to 31 s.", "r²SCAN single point with band energies, 2 runs (8 atoms, 192 k-points): 11 s (bands at 14 k-points) and 19 s (bands at 95 k-points) on 4 vCPUs (AMD EPYC).", "r²SCAN+SOC single point with band energies, 3 runs (8 atoms, 6×6×6 k-mesh): from 10 s (bands at 27 k-points) to 21 s (bands at 62 k-points) on 16 vCPUs (AMD EPYC), summing to 50 s.", "BoltzTraP2, band interpolation and Boltzmann transport (8 atoms, 3 bands, 127 irreducible k-points): 2 s on 4 vCPUs (Intel Xeon).", "BoltzTraP2, band interpolation and search for valleys (8 atoms, 3 bands, 127 irreducible k-points): 2 s on 4 vCPUs (Intel Xeon).", "Together these used 18 vCPU-minutes."]}}